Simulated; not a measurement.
{"formula": "C20H14F4I2N4O2", "space_group": "P-1", "property": "spin–orbit splittings at the band edges", "method": {"name": "r²SCAN with spin–orbit coupling", "program": "dft", "known_error": "In our tests on 11 semiconductors with no atom heavier than tellurium, r²SCAN's split-off energies were typically 5% under the measured ones (in Carrier and Wei, arXiv:cond-mat/0403409), while its gaps are usually too narrow, and its spin splittings have had only one test against measurement (Sakano et al., arXiv:1205.3005)."}, "notes": ["The bands, and so the gap, were made self-consistent with spin–orbit coupling, with no atom moved.", "The crystal has an inversion, which with time reversal keeps every level twofold, so no band's spins are split.", "Coordinates of k are in the reciprocal axes of the conventional cell.", "The remaining notes are on the crystal's structure and ground state.", "In a crystal of molecules, the gap in r²SCAN+rVV10 was typically 35 to 45% narrower than by G₀W₀ in our tests."], "values": {"r²SCAN_gap_without_the_coupling_eV": 3.4, "r²SCAN_gap_with_the_coupling_eV": 3.36, "valence_top_at": "zone-boundary point k = (0.5, 0, 0.5)", "conduction_bottom_at": "zone-boundary point k = (0, 0, 0.5)", "valence_spin_splitting_meV": 0, "valence_spin_splitting_coefficient_α_eV_Å": 0, "conduction_spin_splitting_meV": 0, "conduction_spin_splitting_coefficient_α_eV_Å": 0}, "structure": {"cell": {"a": 4.989, "b": 9.965, "c": 10.913, "alpha": 78.78, "beta": 79.46, "gamma": 84.09}, "sites": [["C", "2i", 0.0563, 0.4988, 0.43], ["C", "2i", 0.0666, 0.5283, 0.7683], ["C", "2i", 0.0776, 0.3896, 0.8527], ["C", "2i", 0.0902, 0.1478, 0.0207], ["C", "2i", 0.0866, 0.9421, 0.3941], ["C", "2i", 0.1233, 0.1121, 0.5138], ["C", "2i", 0.1241, 0.6424, 0.0422], ["C", "2i", 0.2132, 0.0556, 0.4056], ["C", "2i", 0.2938, 0.2917, 0.8322], ["C", "2i", 0.2996, 0.1692, 0.9175], ["H", "2i", 0.0881, 0.0536, 0.09], ["H", "2i", 0.136, 0.4196, 0.2122], ["H", "2i", 0.2142, 0.5914, 0.7882], ["H", "2i", 0.2982, 0.5696, 0.0237], ["H", "2i", 0.3298, 0.5271, 0.5911], ["H", "2i", 0.4553, 0.3125, 0.7512], ["H", "2i", 0.4646, 0.0911, 0.9045], ["O", "2i", 0.2984, 0.5154, 0.385], ["N", "2i", 0.1187, 0.7599, 0.9592], ["N", "2i", 0.1312, 0.5238, 0.6344], ["I", "2i", 0.49, 0.8554, 0.7425], ["F", "2i", 0.1594, 0.8841, 0.2908], ["F", "2i", 0.2412, 0.2194, 0.5326]], "relaxed_in": "r²SCAN+rVV10", "starting_structure": "a measured one from the Crystallography Open Database"}, "ground_state": {"method": "r²SCAN+rVV10", "program": "dft", "energy_above_hull_meV_per_atom": 325, "magnetic_order": "none"}, "notes_on_the_results": {"notes": ["Without the coupling, the conduction edge at the zone-boundary point k = (0, 0, 0.5) has three levels within 268 meV. With it, the second pair of levels there lies 218 meV higher than the first, and the third 266 meV higher. The closest fit to one threefold level has a split-off energy of under 1 meV. That doesn't count as a value, since unrelated levels can fit so small an energy by chance.", "Without the coupling, the valence edge isn't a threefold level that lies clear of the other bands, so it gets no split-off energy."]}, "run_times": {"this_property": ["r²SCAN single point, 2 runs (46 atoms): 12 s (20 k-points) and 24 s (84 k-points) on 16 vCPUs (Intel Xeon).", "r²SCAN single point with band energies, 2 runs (46 atoms, 20 k-points): 40 s (bands at 45 k-points) and 43 s (bands at 99 k-points) on 16 vCPUs (Intel Xeon).", "r²SCAN+SOC single point with band energies (46 atoms, 20 k-points, with a search for the band edges over many further k-points): 43 s on 16 vCPUs (Intel Xeon).", "Together these used 43 vCPU-minutes."]}}